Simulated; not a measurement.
{"formula": "SrSO4", "space_group": "Pnma", "property": "the elastic constants, and the bulk, shear and Young's moduli, in a hybrid", "method": {"name": "small strains in a hybrid, starting from the crystal as relaxed in r²SCAN0", "program": "dft", "run_in": "r²SCAN0", "in_general": "The crystal is strained slightly along each independent direction, in the hybrid that relaxed it and its own magnetic order. Each cell's atoms are relaxed on a coarse k-mesh, and r²SCAN's change of stress on a fine one corrects for that, except in a magnetic or correlated insulator, or where a strain nearly closes r²SCAN's gap. The moduli are Hill's means at 0 K. The DFT code relaxes the crystal and each strained cell's atoms, and gives the stresses. Our own scripts combine them and fit the constants."}, "structure": {"cell": {"a": 8.312, "b": 5.337, "c": 6.847}, "sites": [["Sr", "4c", 0.1837, 0.25, 0.1573], ["S", "4c", 0.0629, 0.25, 0.6839], ["O", "4c", 0.1946, 0.25, 0.5423], ["O", "4c", 0.4064, 0.25, 0.91], ["O", "8d", 0.0778, 0.0264, 0.8094]], "relaxed_in": "r²SCAN0", "starting_structure": "a measured one from the Crystallography Open Database"}, "values": {"bulk_modulus_in_GPa": null, "shear_modulus_in_GPa": null, "Young's_modulus_in_GPa": null}, "notes_on_the_results": {"notes": ["There are no elastic constants in r²SCAN0. The strained cells are first relaxed in r²SCAN, from the hybrid's structure. There a strain of about 1% moves atoms by up to 0.15 Å, too far for the stresses to be taken as linear in it. So in that functional, and at that lattice, the crystal is very soft along that motion, or unstable."]}, "run_times": {"this_calculation": ["r²SCAN relaxation in a fixed cell for the elastic constants, 7 runs (24 atoms, 72 k-points): from 26 s (8 steps) to 73 s (12 steps) on 16 vCPUs, summing to 5.1 min."]}}